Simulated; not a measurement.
{"formula": "SrFe2OS2", "space_group": "Pmmn", "property": "electronic permittivity and Born charges", "method": {"name": "HSE06 perturbation theory, with the ions held, on the structure from r²SCAN, in its magnetic order and averaged over that order's domains", "program": "dft", "known_error": "In our tests of HSE06 on 15 magnetic insulators, beside four in which it gave no value or didn't finish, the electronic permittivity was typically 6% from the measured one, and no crystal's mean error was much over 10%, except in two compounds of Eu, whose values were 20 and 51% too high."}, "notes": ["The indices and the reflectance, at normal incidence, hold well below the gap and above the vibrations, and the polarisability is by Clausius and Mossotti's relation. A single permittivity is a mean over directions, and the single index and the reflectance follow from the mean electronic permittivity. The principal indices are listed lowest first, and the birefringence is their spread.", "Tensors have x along a and y in the plane of a and b, and a Born tensor is that of the atom at its site's listed position, with a row for each direction of the field.", "The structure's stability wasn't tested in HSE06.", "The remaining notes are on the crystal's structure and ground state.", "r²SCAN can choose the wrong magnetic order, or give one to a crystal that really has none."], "caution": "Some of these results are doubtful; see the notes after them.", "values": {"electronic_permittivity": 6.58, "refractive_index": 2.57, "principal_refractive_indices": [2.17, 2.551, 2.919], "birefringence": 0.749, "reflectance_below_the_gap": 0.193, "electronic_polarisability_Å3_per_formula_unit": 17.4, "electronic_permittivity_tensor": [[8.52, 0, 0], [0, 4.71, 0], [0, 0, 6.51]], "born_charges_e": [{"site": "Sr", "mean": 3.16, "tensor": [[2.59, 0, 0], [0, 2.48, 0], [0, 0, 4.41]]}, {"site": "Fe", "mean": 2.07, "tensor": [[2.29, 0, 0], [0, 1.97, -0.7], [0, -0.4, 1.95]]}, {"site": "O", "mean": -3.3, "tensor": [[-2.6, 0, 0], [0, -3.77, 0], [0, 0, -3.53]]}, {"site": "S", "mean": -2.0, "tensor": [[-2.28, 0, 0], [0, -1.32, -0.16], [0, -0.35, -2.4]]}]}, "structure": {"origin_choice": 2, "cell": {"a": 3.857, "b": 9.212, "c": 6.323}, "sites": [["Sr", "2a", 0.25, 0.25, 0.0017], ["Fe", "4e", 0.25, 0.5704, 0.3847], ["O", "2b", 0.25, 0.75, 0.2462], ["S", "4e", 0.25, 0.5481, 0.7469]], "relaxed_in": "r²SCAN", "starting_structure": "a calculated one from the Materials Project"}, "ground_state": {"method": "r²SCAN", "program": "dft", "energy_above_hull_meV_per_atom": 0, "magnetic_order": "antiferromagnetic"}, "notes_on_the_results": {"notes": ["Where the gap without exact exchange is narrow or closed, as it is here, HSE06's electronic permittivity can be far off.", "The remaining notes are on the crystal's structure and ground state.", "In its magnetic order, a distortion strains the crystal by up to 1.0% and shifts atoms by up to 0.05 Å, which is averaged out in the structure that is given.", "Without a U, the gap in r²SCAN of a compound with moments on an open d shell can be several times too narrow."]}, "run_times": {"this_property": ["HSE06 single point (24 atoms, 24 k-points, spin-polarised): 76 s on 16 vCPUs (AMD EPYC).", "HSE06 DFPT permittivity and Born charges with their ground state (24 atoms, 24 k-points, further k-points of its own for the field's response, spin-polarised): 14 min on 32 vCPUs (AMD EPYC).", "Together these used 8.0 vCPU-hours."]}}